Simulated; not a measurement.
{"material": "amorphous Al₀.₇Ca₀.₃O₁.₃₅ on 3C-SiC", "family": "amorphous insulators on silicon, germanium and other cubic channels", "design": {"channel": "3C-SiC", "host": "Al", "guest": "Ca", "share": 0.3, "nitrogen": 0}, "what": "one periodic stack of amorphous Al₀.₇Ca₀.₃O₁.₃₅ and 3C-SiC(001), with two interfaces", "formula": "Al28Ca12C60O74Si70", "method": "A stack is periodic, with two abrupt interfaces on 3C-SiC(001), and has no native oxide, interlayer, hydrogen or fixed charge. Both of the channel's faces end in Si. The insulator has just enough extra anions to take the electrons of the faces' cut bonds. The insulator was melted and quenched between the faces by the learned potential PET-MAD, with every mass set to 25 u, under restraints that keep the channel whole, its back bonds free of anions, the anions apart and the film unpolarised. Then r²SCAN relaxed it for up to about eight steps at one k-point, with the channel's inner planes held, and lined up the two sides by the potentials at their atoms. The insulator's edges are medians over 6 cells of the glass alone, which PET-MAD quenched and r²SCAN relaxed. They are from PBE0 with 1/ε∞ of exact exchange, in one snapshot of PET-MAD's zero-point and 300 K vibrations. The channel's edges are HSE06's at r²SCAN's lattice, with the valence edge raised as spin–orbit coupling raises r²SCAN's. The code is our DFT code, but for the channel's lattice and spin–orbit shift and the glass's ε∞, which are VASP's.", "check_against_measurements": {"summary": "This method failed its check, against internal photoemission from one group on 12 channels and photoemission from seven groups on silicon. Between channels, a change in the insulator's conduction edge over the channel's valence edge was 0.68 eV off (root mean square), where 0.5 was allowed and predicting no change gives 0.70. A change of insulator was 0.69 eV off for electrons, against 0.64, and 0.87 for holes, against 0.92. Without silica, both were about twice as far off as predicting no change. Against internal photoemission, the conduction edges of insulators other than silica lay 0.5 eV too low on silicon, on average, and 0.5 eV too high on germanium. Barriers for holes were 0.7 eV too high on average, and Al₂O₃'s and HfO₂'s on silicon 0.9 to 2.3 eV too high. Nine of the alloy channels weren't compared, SiGe among them. The channel's gap, which the barrier for electrons subtracts, is unchecked, as are the density, the permittivity and the bonds.", "properties": {}}, "caveats": ["The potential feels no long-range field, and it sets where the ions near the interface end up, and so the interface's dipole. Melting eight pairs again in r²SCAN moved their mean barriers by up to 0.7 eV, and the standard errors leave that out.", "A stack has a gap if r²SCAN gives it over 0.3 eV at its one k-point. The others are averaged in, and the mean is unsound if they are the majority.", "By our own rule, a cell is partly crystallised if its cations' strongest Bragg peak is over half a perfect crystal's. Glassy ones have 0.15 to 0.4 of it, and some lie between.", "The hybrid's gaps of these glasses can miss those of real films by about 2 eV either way. Silica's is 9.9 eV against a measured 8.9 (Afanas'ev and Stesmans, 2000)."], "this_stack": {"electron_barrier_ev": 3.249, "hole_barrier_ev": 1.401, "r2scan_gap_at_one_k_point_ev": 2.139}, "mean_of_all_stacks": {"electron_barrier_ev": 2.824, "hole_barrier_ev": 1.827, "percent_with_a_gap": 100.0}, "partly_crystallised": false, "strongest_bragg_peak_of_the_cations": 0.253, "mean_atom_of_the_channel_faces": {"bonds_to_insulator_anions": 2.0, "bonds_to_insulator_cations": 0.0, "bonds_along_the_face": 0.0, "share_with_under_four_bonds": 0.0}, "largest_force_left_ev_angstrom": 0.111, "quench_ps": 14.1, "structure_from_learned_potential": {"lattice_angstrom": [[8.708, 4.354, 0.0], [-4.354, 8.708, 0.0], [0.0, 0.0, 30.634]], "sites_fractional": [["Si", 0.0314, 0.0017, 0.4273], ["Si", 0.3086, 0.1045, 0.421], ["Si", 0.228, 0.4158, 0.4266], ["Si", 0.515, 0.5057, 0.4226], ["Si", 0.3823, 0.7947, 0.4222], ["Si", 0.6659, 0.8941, 0.4328], ["Si", 0.5848, 0.1981, 0.4224], ["Si", 0.8786, 0.2755, 0.4284], ["Si", 0.8038, 0.6001, 0.4257], ["Si", 0.0957, 0.7006, 0.4244], ["C", 0.2523, 0.2584, 0.3906], ["C", 0.3481, 0.9501, 0.3881], ["C", 0.4488, 0.6493, 0.3888], ["C", 0.5515, 0.351, 0.3885], ["C", 0.6445, 0.0455, 0.3922], ["C", 0.7479, 0.7545, 0.3939], ["C", 0.854, 0.4413, 0.3941], ["C", 0.9489, 0.1422, 0.392], ["C", 0.0535, 0.851, 0.3897], ["C", 0.1539, 0.5509, 0.3909], ["Si", 0.0989, 0.2025, 0.3556], ["Si", 0.1989, 0.8997, 0.3535], ["Si", 0.3002, 0.5997, 0.3538], ["Si", 0.4006, 0.3024, 0.3536], ["Si", 0.4994, 0.9981, 0.3541], ["Si", 0.6012, 0.7023, 0.3552], ["Si", 0.7034, 0.3986, 0.3548], ["Si", 0.7982, 0.0948, 0.3559], ["Si", 0.8983, 0.8033, 0.3565], ["Si", 0.0023, 0.4966, 0.3563], ["C", 0.15, 0.05, 0.3198], ["C", 0.45, 0.15, 0.3198], ["C", 0.35, 0.45, 0.3198], ["C", 0.65, 0.55, 0.3198], ["C", 0.55, 0.85, 0.3198], ["C", 0.85, 0.95, 0.3198], ["C", 0.75, 0.25, 0.3198], ["C", 0.05, 0.35, 0.3198], ["C", 0.95, 0.65, 0.3198], ["C", 0.25, 0.75, 0.3198], ["Si", 0.0, 0.0, 0.2843], ["Si", 0.3, 0.1, 0.2843], ["Si", 0.2, 0.4, 0.2843], ["Si", 0.5, 0.5, 0.2843], ["Si", 0.4, 0.8, 0.2843], ["Si", 0.7, 0.9, 0.2843], ["Si", 0.6, 0.2, 0.2843], ["Si", 0.9, 0.3, 0.2843], ["Si", 0.8, 0.6, 0.2843], ["Si", 0.1, 0.7, 0.2843], ["C", 0.25, 0.25, 0.2487], ["C", 0.35, 0.95, 0.2487], ["C", 0.45, 0.65, 0.2487], ["C", 0.55, 0.35, 0.2487], ["C", 0.65, 0.05, 0.2487], ["C", 0.75, 0.75, 0.2487], ["C", 0.85, 0.45, 0.2487], ["C", 0.95, 0.15, 0.2487], ["C", 0.05, 0.85, 0.2487], ["C", 0.15, 0.55, 0.2487], ["Si", 0.1, 0.2, 0.2132], ["Si", 0.2, 0.9, 0.2132], ["Si", 0.3, 0.6, 0.2132], ["Si", 0.4, 0.3, 0.2132], ["Si", 0.5, 1.0, 0.2132], ["Si", 0.6, 0.7, 0.2132], ["Si", 0.7, 0.4, 0.2132], ["Si", 0.8, 0.1, 0.2132], ["Si", 0.9, 0.8, 0.2132], ["Si", 1.0, 0.5, 0.2132], ["C", 0.15, 0.05, 0.1777], ["C", 0.45, 0.15, 0.1777], ["C", 0.35, 0.45, 0.1777], ["C", 0.65, 0.55, 0.1777], ["C", 0.55, 0.85, 0.1777], ["C", 0.85, 0.95, 0.1777], ["C", 0.75, 0.25, 0.1777], ["C", 0.05, 0.35, 0.1777], ["C", 0.95, 0.65, 0.1777], ["C", 0.25, 0.75, 0.1777], ["Si", 0.0, 0.0, 0.1421], ["Si", 0.3, 0.1, 0.1421], ["Si", 0.2, 0.4, 0.1421], ["Si", 0.5, 0.5, 0.1421], ["Si", 0.4, 0.8, 0.1421], ["Si", 0.7, 0.9, 0.1421], ["Si", 0.6, 0.2, 0.1421], ["Si", 0.9, 0.3, 0.1421], ["Si", 0.8, 0.6, 0.1421], ["Si", 0.1, 0.7, 0.1421], ["C", 0.25, 0.25, 0.1066], ["C", 0.35, 0.95, 0.1066], ["C", 0.45, 0.65, 0.1066], ["C", 0.55, 0.35, 0.1066], ["C", 0.65, 0.05, 0.1066], ["C", 0.75, 0.75, 0.1066], ["C", 0.85, 0.45, 0.1066], ["C", 0.95, 0.15, 0.1066], ["C", 0.05, 0.85, 0.1066], ["C", 0.15, 0.55, 0.1066], ["Si", 0.0986, 0.1994, 0.0725], ["Si", 0.1957, 0.8993, 0.0702], ["Si", 0.2978, 0.6016, 0.0718], ["Si", 0.401, 0.301, 0.0716], ["Si", 0.5035, 0.0034, 0.0695], ["Si", 0.6003, 0.7056, 0.0715], ["Si", 0.6959, 0.4027, 0.0714], ["Si", 0.795, 0.1007, 0.0686], ["Si", 0.9025, 0.8027, 0.0694], ["Si", 0.0008, 0.5003, 0.0724], ["C", 0.1456, 0.0534, 0.0357], ["C", 0.4509, 0.1554, 0.0328], ["C", 0.3492, 0.4515, 0.0369], ["C", 0.6483, 0.5556, 0.0369], ["C", 0.5541, 0.8541, 0.0331], ["C", 0.8499, 0.9526, 0.031], ["C", 0.7373, 0.2567, 0.0322], ["C", 0.0479, 0.3484, 0.0377], ["C", 0.9543, 0.6468, 0.0355], ["C", 0.2456, 0.7479, 0.0338], ["Si", 0.9945, 0.032, 0.9971], ["Si", 0.2963, 0.0982, 0.002], ["Si", 0.2037, 0.3831, 0.0037], ["Si", 0.4921, 0.524, 0.0032], ["Si", 0.3981, 0.806, 0.0018], ["Si", 0.708, 0.8826, 0.9929], ["Si", 0.5787, 0.2362, 0.9927], ["Si", 0.8931, 0.3164, 0.0031], ["Si", 0.8019, 0.5971, 0.003], ["Si", 0.1053, 0.6699, 0.9967], ["O", 0.9923, 0.4181, 0.8488], ["Ca", 0.9275, 0.476, 0.5951], ["Al", 0.1135, 0.9951, 0.8168], ["O", 0.5955, 0.3964, 0.8645], ["Al", 0.6731, 0.4252, 0.7376], ["O", 0.2726, 0.3749, 0.7295], ["O", 0.7183, 0.9433, 0.4791], ["O", 0.5754, 0.3412, 0.5317], ["O", 0.6785, 0.5081, 0.6096], ["O", 0.7717, 0.3502, 0.7797], ["O", 0.3313, 0.4241, 0.9009], ["O", 0.1233, 0.6524, 0.593], ["O", 0.82, 0.2257, 0.6848], ["O", 0.6943, 0.0574, 0.863], ["O", 0.9337, 0.1842, 0.9738], ["O", 0.3389, 0.8393, 0.6481], ["Ca", 0.03, 0.5557, 0.9048], ["O", 0.6173, 0.7715, 0.647], ["Al", 0.4763, 0.821, 0.6112], ["O", 0.1116, 0.1553, 0.705], ["Ca", 0.8825, 0.0641, 0.9035], ["O", 0.1469, 0.4041, 0.4716], ["O", 0.5149, 0.8371, 0.4502], ["Al", 0.4422, 0.8342, 0.8393], ["Al", 0.9896, 0.2466, 0.6745], ["O", 0.9483, 0.2358, 0.4751], ["O", 0.9704, 0.9572, 0.5536], ["Al", 0.046, 0.7398, 0.6366], ["Al", 0.648, 0.084, 0.5868], ["O", 0.4491, 0.8973, 0.8917], ["O", 0.1113, 0.3656, 0.5576], ["Al", 0.3669, 0.4907, 0.7634], ["O", 0.2796, 0.8996, 0.8148], ["O", 0.303, 0.5726, 0.6571], ["Ca", 0.189, 0.271, 0.8546], ["O", 0.0386, 0.9727, 0.9521], ["Al", 0.2983, 0.5925, 0.598], ["O", 0.0015, 0.8827, 0.7902], ["Al", 0.3259, 0.5554, 0.862], ["O", 0.2491, 0.2422, 0.9758], ["Al", 0.5564, 0.3975, 0.5873], ["O", 0.194, 0.6749, 0.8684], ["O", 0.3829, 0.4426, 0.5803], ["Ca", 0.3459, 0.3083, 0.5208], ["Al", 0.2318, 0.4173, 0.675], ["O", 0.0526, 0.9174, 0.6364], ["Al", 0.9547, 0.5717, 0.7044], ["O", 0.5316, 0.8935, 0.7918], ["Al", 0.8885, 0.4677, 0.8045], ["O", 0.8532, 0.4582, 0.9743], ["O", 0.6833, 0.9712, 0.95], ["Al", 0.7351, 0.2923, 0.5143], ["O", 0.5763, 0.0511, 0.6807], ["O", 0.2515, 0.1231, 0.5598], ["O", 0.4346, 0.1688, 0.8712], ["O", 0.7563, 0.7285, 0.9739], ["Al", 0.2235, 0.2083, 0.7478], ["O", 0.3852, 0.1285, 0.7536], ["O", 0.3431, 0.9514, 0.9757], ["O", 0.7627, 0.5513, 0.705], ["Ca", 0.5967, 0.2006, 0.8146], ["Al", 0.7143, 0.6191, 0.6524], ["O", 0.3247, 0.6498, 0.7432], ["Al", 0.6077, 0.5356, 0.8291], ["O", 0.7159, 0.2512, 0.453], ["O", 0.7697, 0.6075, 0.8204], ["O", 0.9523, 0.6463, 0.4498], ["O", 0.0019, 0.192, 0.6172], ["Al", 0.0202, 0.3634, 0.5095], ["O", 0.0391, 0.427, 0.6741], ["Ca", 0.2043, 0.8818, 0.9091], ["O", 0.5659, 0.3439, 0.7011], ["Al", 0.4793, 0.3181, 0.9009], ["O", 0.6064, 0.2394, 0.614], ["O", 0.0894, 0.7057, 0.6927], ["O", 0.5566, 0.1859, 0.9417], ["O", 0.5442, 0.4871, 0.7754], ["Ca", 0.3454, 0.0642, 0.6701], ["Al", 0.9441, 0.0206, 0.6059], ["Ca", 0.1433, 0.6868, 0.793], ["O", 0.8571, 0.4209, 0.5253], ["O", 0.2687, 0.9001, 0.7241], ["Al", 0.6466, 0.2171, 0.6721], ["O", 0.5127, 0.9735, 0.5847], ["Al", 0.2815, 0.7352, 0.6943], ["O", 0.3802, 0.4543, 0.4504], ["Ca", 0.2162, 0.8984, 0.5594], ["O", 0.9645, 0.9392, 0.469], ["O", 0.2854, 0.4645, 0.8136], ["Ca", 0.7695, 0.8217, 0.784], ["Ca", 0.0262, 0.938, 0.717], ["O", 0.0851, 0.0439, 0.87], ["O", 0.4445, 0.156, 0.4505], ["O", 0.7725, 0.0009, 0.6215], ["Al", 0.1678, 0.2357, 0.5937], ["O", 0.0677, 0.73, 0.9508], ["O", 0.3901, 0.7234, 0.5722], ["Al", 0.8581, 0.9951, 0.5113], ["O", 0.9801, 0.5521, 0.761], ["O", 0.8042, 0.8736, 0.7127], ["Al", 0.5571, 0.0401, 0.9006], ["O", 0.2409, 0.749, 0.4499], ["O", 0.6562, 0.5507, 0.4498], ["Al", 0.3774, 0.9535, 0.7663], ["O", 0.1768, 0.0611, 0.4493], ["O", 0.5394, 0.3956, 0.973], ["O", 0.136, 0.1571, 0.7933], ["O", 0.7582, 0.1288, 0.54], ["O", 0.4739, 0.6537, 0.8452], ["O", 0.1535, 0.5137, 0.9752], ["Al", 0.6982, 0.9237, 0.671], ["O", 0.4438, 0.6627, 0.9753], ["O", 0.2569, 0.2766, 0.6412], ["O", 0.8901, 0.6528, 0.6425]]}, "structure_after_r2scan": {"lattice_angstrom": [[8.708, 4.354, 0.0], [-4.354, 8.708, 0.0], [0.0, 0.0, 30.634]], "sites_fractional": [["Si", 0.0322, 0.0029, 0.4277], ["Si", 0.3095, 0.1045, 0.4212], ["Si", 0.2293, 0.4152, 0.4277], ["Si", 0.5158, 0.5049, 0.4233], ["Si", 0.3827, 0.7946, 0.4227], ["Si", 0.6681, 0.8883, 0.4339], ["Si", 0.5867, 0.1971, 0.423], ["Si", 0.8797, 0.2764, 0.4289], ["Si", 0.8043, 0.5996, 0.4259], ["Si", 0.0965, 0.7008, 0.4249], ["C", 0.2539, 0.2587, 0.3908], ["C", 0.3484, 0.9498, 0.3884], ["C", 0.4492, 0.6488, 0.3892], ["C", 0.5527, 0.3502, 0.389], ["C", 0.6464, 0.0436, 0.3932], ["C", 0.7479, 0.7529, 0.3938], ["C", 0.8542, 0.441, 0.3942], ["C", 0.9501, 0.1433, 0.3924], ["C", 0.0537, 0.8514, 0.3901], ["C", 0.1546, 0.5504, 0.3914], ["Si", 0.0999, 0.2028, 0.356], ["Si", 0.1991, 0.8998, 0.3538], ["Si", 0.3005, 0.5995, 0.3543], ["Si", 0.4014, 0.3028, 0.354], ["Si", 0.5004, 0.9977, 0.3547], ["Si", 0.6011, 0.702, 0.3555], ["Si", 0.7038, 0.3984, 0.3551], ["Si", 0.799, 0.0948, 0.3564], ["Si", 0.8987, 0.8032, 0.3567], ["Si", 0.0027, 0.4964, 0.3567], ["C", 0.15, 0.05, 0.3198], ["C", 0.45, 0.15, 0.3198], ["C", 0.35, 0.45, 0.3198], ["C", 0.65, 0.55, 0.3198], ["C", 0.55, 0.85, 0.3198], ["C", 0.85, 0.95, 0.3198], ["C", 0.75, 0.25, 0.3198], ["C", 0.05, 0.35, 0.3198], ["C", 0.95, 0.65, 0.3198], ["C", 0.25, 0.75, 0.3198], ["Si", 0.0, 0.0, 0.2843], ["Si", 0.3, 0.1, 0.2843], ["Si", 0.2, 0.4, 0.2843], ["Si", 0.5, 0.5, 0.2843], ["Si", 0.4, 0.8, 0.2843], ["Si", 0.7, 0.9, 0.2843], ["Si", 0.6, 0.2, 0.2843], ["Si", 0.9, 0.3, 0.2843], ["Si", 0.8, 0.6, 0.2843], ["Si", 0.1, 0.7, 0.2843], ["C", 0.25, 0.25, 0.2487], ["C", 0.35, 0.95, 0.2487], ["C", 0.45, 0.65, 0.2487], ["C", 0.55, 0.35, 0.2487], ["C", 0.65, 0.05, 0.2487], ["C", 0.75, 0.75, 0.2487], ["C", 0.85, 0.45, 0.2487], ["C", 0.95, 0.15, 0.2487], ["C", 0.05, 0.85, 0.2487], ["C", 0.15, 0.55, 0.2487], ["Si", 0.1, 0.2, 0.2132], ["Si", 0.2, 0.9, 0.2132], ["Si", 0.3, 0.6, 0.2132], ["Si", 0.4, 0.3, 0.2132], ["Si", 0.5, 1.0, 0.2132], ["Si", 0.6, 0.7, 0.2132], ["Si", 0.7, 0.4, 0.2132], ["Si", 0.8, 0.1, 0.2132], ["Si", 0.9, 0.8, 0.2132], ["Si", 1.0, 0.5, 0.2132], ["C", 0.15, 0.05, 0.1777], ["C", 0.45, 0.15, 0.1777], ["C", 0.35, 0.45, 0.1777], ["C", 0.65, 0.55, 0.1777], ["C", 0.55, 0.85, 0.1777], ["C", 0.85, 0.95, 0.1777], ["C", 0.75, 0.25, 0.1777], ["C", 0.05, 0.35, 0.1777], ["C", 0.95, 0.65, 0.1777], ["C", 0.25, 0.75, 0.1777], ["Si", 0.0, 0.0, 0.1421], ["Si", 0.3, 0.1, 0.1421], ["Si", 0.2, 0.4, 0.1421], ["Si", 0.5, 0.5, 0.1421], ["Si", 0.4, 0.8, 0.1421], ["Si", 0.7, 0.9, 0.1421], ["Si", 0.6, 0.2, 0.1421], ["Si", 0.9, 0.3, 0.1421], ["Si", 0.8, 0.6, 0.1421], ["Si", 0.1, 0.7, 0.1421], ["C", 0.25, 0.25, 0.1066], ["C", 0.35, 0.95, 0.1066], ["C", 0.45, 0.65, 0.1066], ["C", 0.55, 0.35, 0.1066], ["C", 0.65, 0.05, 0.1066], ["C", 0.75, 0.75, 0.1066], ["C", 0.85, 0.45, 0.1066], ["C", 0.95, 0.15, 0.1066], ["C", 0.05, 0.85, 0.1066], ["C", 0.15, 0.55, 0.1066], ["Si", 0.099, 0.1993, 0.0725], ["Si", 0.1961, 0.8989, 0.0702], ["Si", 0.2974, 0.6013, 0.0714], ["Si", 0.4011, 0.3006, 0.0715], ["Si", 0.5034, 0.0026, 0.0697], ["Si", 0.6008, 0.7045, 0.0716], ["Si", 0.6962, 0.4014, 0.0715], ["Si", 0.7962, 0.0996, 0.0688], ["Si", 0.9029, 0.8014, 0.0695], ["Si", 0.0014, 0.4995, 0.0722], ["C", 0.1471, 0.053, 0.0368], ["C", 0.4513, 0.1542, 0.0337], ["C", 0.3492, 0.4507, 0.0373], ["C", 0.6487, 0.554, 0.0377], ["C", 0.5549, 0.853, 0.0339], ["C", 0.8521, 0.951, 0.0318], ["C", 0.7388, 0.2544, 0.0331], ["C", 0.0485, 0.3478, 0.0379], ["C", 0.9542, 0.6454, 0.036], ["C", 0.2446, 0.7476, 0.0337], ["Si", 0.9984, 0.0292, 0.9981], ["Si", 0.2969, 0.0974, 0.0026], ["Si", 0.2042, 0.3836, 0.0038], ["Si", 0.4933, 0.5207, 0.0038], ["Si", 0.3996, 0.8042, 0.0025], ["Si", 0.7102, 0.8805, 0.9944], ["Si", 0.581, 0.2325, 0.9943], ["Si", 0.8938, 0.3132, 0.0036], ["Si", 0.8019, 0.5947, 0.0038], ["Si", 0.1024, 0.6695, 0.9964], ["O", 0.0053, 0.3953, 0.8523], ["Ca", 0.9456, 0.4478, 0.6003], ["Al", 0.1311, 0.9748, 0.8186], ["O", 0.6116, 0.3763, 0.8674], ["Al", 0.69, 0.4028, 0.7414], ["O", 0.2924, 0.3514, 0.7329], ["O", 0.7264, 0.9167, 0.4812], ["O", 0.5957, 0.3154, 0.5347], ["O", 0.698, 0.4807, 0.6144], ["O", 0.7899, 0.3276, 0.7829], ["O", 0.3439, 0.4065, 0.9035], ["O", 0.1425, 0.6215, 0.597], ["O", 0.8424, 0.1967, 0.6876], ["O", 0.7064, 0.0447, 0.8662], ["O", 0.9348, 0.1793, 0.9751], ["O", 0.3607, 0.8156, 0.6511], ["Ca", 0.0218, 0.553, 0.9036], ["O", 0.6373, 0.7466, 0.6498], ["Al", 0.4971, 0.7961, 0.6138], ["O", 0.1346, 0.1296, 0.7075], ["Ca", 0.8962, 0.0562, 0.9039], ["O", 0.1483, 0.4038, 0.4726], ["O", 0.514, 0.8384, 0.4508], ["Al", 0.4607, 0.8157, 0.8435], ["Al", 0.0116, 0.2199, 0.6771], ["O", 0.9461, 0.2405, 0.4762], ["O", 0.9806, 0.9225, 0.5557], ["Al", 0.0657, 0.7124, 0.6399], ["Al", 0.6679, 0.0605, 0.5894], ["O", 0.4625, 0.8812, 0.8958], ["O", 0.1318, 0.3384, 0.5583], ["Al", 0.3849, 0.4686, 0.7666], ["O", 0.298, 0.8795, 0.8181], ["O", 0.324, 0.5475, 0.6606], ["Ca", 0.1995, 0.2542, 0.8568], ["O", 0.0534, 0.9721, 0.9541], ["Al", 0.3188, 0.5656, 0.6016], ["O", 0.0202, 0.8605, 0.7924], ["Al", 0.3354, 0.5386, 0.8653], ["O", 0.2488, 0.2412, 0.977], ["Al", 0.5778, 0.3713, 0.5903], ["O", 0.2028, 0.6571, 0.8715], ["O", 0.404, 0.4169, 0.5835], ["Ca", 0.3639, 0.2874, 0.5234], ["Al", 0.251, 0.3927, 0.6784], ["O", 0.0741, 0.89, 0.6377], ["Al", 0.9722, 0.5486, 0.7078], ["O", 0.5518, 0.8701, 0.7958], ["Al", 0.904, 0.4458, 0.8078], ["O", 0.8528, 0.4552, 0.9756], ["O", 0.6891, 0.9679, 0.9514], ["Al", 0.757, 0.2721, 0.5162], ["O", 0.5977, 0.0253, 0.6839], ["O", 0.2709, 0.0962, 0.5626], ["O", 0.4457, 0.1503, 0.8724], ["O", 0.7556, 0.7266, 0.9755], ["Al", 0.245, 0.1841, 0.7506], ["O", 0.4064, 0.1054, 0.7579], ["O", 0.3459, 0.9503, 0.9773], ["O", 0.7793, 0.5293, 0.7094], ["Ca", 0.6102, 0.1778, 0.8157], ["Al", 0.7328, 0.5943, 0.6563], ["O", 0.3474, 0.6276, 0.746], ["Al", 0.6218, 0.517, 0.833], ["O", 0.7184, 0.2465, 0.4536], ["O", 0.787, 0.5848, 0.8259], ["O", 0.9523, 0.647, 0.4499], ["O", 0.0222, 0.1644, 0.6194], ["Al", 0.0321, 0.3547, 0.5121], ["O", 0.0582, 0.4014, 0.6786], ["Ca", 0.2139, 0.868, 0.9106], ["O", 0.5873, 0.316, 0.7053], ["Al", 0.4893, 0.3003, 0.9013], ["O", 0.6264, 0.2137, 0.6175], ["O", 0.1107, 0.6814, 0.696], ["O", 0.5596, 0.178, 0.9439], ["O", 0.5617, 0.466, 0.7793], ["Ca", 0.3659, 0.0394, 0.6732], ["Al", 0.9635, 0.9926, 0.6076], ["Ca", 0.1639, 0.6673, 0.7942], ["O", 0.8713, 0.4045, 0.5321], ["O", 0.2893, 0.8769, 0.7275], ["Al", 0.6685, 0.1913, 0.6756], ["O", 0.5354, 0.9471, 0.587], ["Al", 0.3032, 0.7118, 0.6971], ["O", 0.3821, 0.4535, 0.4513], ["Ca", 0.236, 0.8715, 0.5636], ["O", 0.9706, 0.9422, 0.4703], ["O", 0.2996, 0.4484, 0.8164], ["Ca", 0.7897, 0.7918, 0.7845], ["Ca", 0.0463, 0.914, 0.7191], ["O", 0.0983, 0.0251, 0.8714], ["O", 0.4459, 0.1545, 0.4509], ["O", 0.7926, 0.9757, 0.6239], ["Al", 0.187, 0.2105, 0.5957], ["O", 0.058, 0.7271, 0.9506], ["O", 0.4085, 0.6975, 0.5758], ["Al", 0.8652, 0.9659, 0.5145], ["O", 0.9947, 0.5346, 0.765], ["O", 0.826, 0.8463, 0.7144], ["Al", 0.5687, 0.0268, 0.9034], ["O", 0.2416, 0.7489, 0.4504], ["O", 0.6574, 0.5501, 0.4501], ["Al", 0.3988, 0.9298, 0.7696], ["O", 0.1771, 0.0648, 0.4494], ["O", 0.5437, 0.3908, 0.9753], ["O", 0.1535, 0.1374, 0.7957], ["O", 0.7759, 0.1063, 0.5419], ["O", 0.4877, 0.6344, 0.85], ["O", 0.1545, 0.5147, 0.9755], ["Al", 0.7191, 0.8985, 0.6732], ["O", 0.4448, 0.6601, 0.9767], ["O", 0.2734, 0.254, 0.6436], ["O", 0.9101, 0.6254, 0.6473]]}, "definitions": "The barrier for holes is the channel's valence edge less the insulator's, and that for electrons is the insulator's conduction edge less the channel's. By our own rule, the glass's valence edge passes over one filled level for every 20 anions, which in oxides usually puts it 0.2 to 0.7 eV under the highest, and with nitrogen can put it further. Its conduction edge passes over up to as many empty levels that are spread over fewer than ten atoms.", "run_times": ["r²SCAN and HSE06 on the channel's crystal in our DFT code (8 atoms): 9 s on 16 vCPUs (AMD EPYC).", "melt, quench and vibrations of the glass with PET-MAD, 6 runs (120 atoms): 1,281 to 2,503 s each on 4 vCPUs (AMD EPYC, Intel Xeon).", "r²SCAN relaxation of the glass in our DFT code, 6 runs (120 atoms): 113 to 518 s each on 16 vCPUs (AMD EPYC, Intel Xeon).", "levels of the glass in our DFT code, once with HSE06 and twice with dielectric-dependent PBE0, 6 runs (120 atoms): 210 to 281 s each on 16 vCPUs (AMD EPYC).", "melt and quench of the insulator on the channel with PET-MAD, 10 runs (244 atoms): 1,217 to 2,114 s each on 16 vCPUs (AMD EPYC).", "r²SCAN relaxation of the stack in our DFT code, 10 runs (244 atoms): 68 to 233 s each on 16 vCPUs (AMD EPYC, Intel Xeon)."]}